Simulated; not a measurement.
{"formula": "CuCoAs2O7", "space_group": "P1", "property": "relaxed structure and formation energy", "method": {"name": "r²SCAN+U (U = 2.3 eV on Co)", "program": "dft", "known_error": "On oxides and halides with a U in our tests, it missed measured formation enthalpies by 0.03 eV per atom and volumes by 1% on average. Its competing phases and elements may have used any of our builds. Put on one zero, their energies agreed within 0.13 meV per atom in nine of ten, but about one magnetic run in fifty ended in another state."}, "notes": ["The hull is built from a list of measured and predicted phases of these elements, in the same method. Most of those were relaxed by a learned potential and then loosely by DFT, which in a few left the potential's cell as it was.", "The energies of the metals with a U, and of O₂, F₂ and Cl₂, each have a shift that is fitted to measured formation enthalpies.", "A label such as As1 counts that element's sites, in the structure's order.", "The formation energy is relative to fcc Cu, Co's fitted energy, black As (not its usual form) and O₂'s fitted energy.", "Our list of phases has no other structure of this formula, so none was compared.", "r²SCAN binds monovalent Cu in oxides too weakly against divalent Cu and the metal, by about 0.1 eV for each Cu atom in our test against measurement. So it makes Cu₂O unstable against CuO and Cu, though the real one is stable.", "Its gap is called direct or indirect in the zone of the magnetic cell, which is twice as large as the crystal's primitive cell and folds its bands.", "r²SCAN+U can choose the wrong magnetic order, or give one to a crystal that really has none."], "caution": "Some of these results are doubtful; see the notes after them.", "values": {"formation_energy_eV_per_atom": -1.299, "energy_above_hull_meV_per_atom": 34, "band_gap_eV": 1.04, "gap_is_direct": false, "least_direct_gap_eV": 1.13, "density_g_per_cm3": 4.84, "volume_Å3_per_atom": 11.99, "magnetic_order": "antiferromagnetic", "kind_of_order_is_decided_in_this_method": true, "net_moment_μB_per_formula_unit": 0.0, "dimensions_of_bonding": 3, "is_polar": true, "nearest_neighbours_Å": {"As–O": 1.63, "Cu–O": 1.96, "Co–O": 1.99}, "neighbours": {"Cu": "6 O (4 at 1.96 to 2.06 and 2 at 2.39 to 2.66 Å)", "Co": "6 O at 1.99 to 2.23 Å [CoO₆ octahedron, uneven bonds, angles 73 to 112°]", "As1 and As2": "4 O at 1.63 to 1.74 Å [AsO₄ tetrahedron, angles 95 to 124°]", "O1, O5, O6 and O7": "1 As at 1.68 to 1.71 Å, 1 Cu at 1.96 to 2.06 Å and 1 Co at 2.05 to 2.23 Å", "O2": "1 As at 1.63 Å and 1 Co at 1.99 Å (As–O–Co 151°)", "O3": "1 As at 1.66 Å, 1 Co at 2.02 Å (As–O–Co 124°) and 1 Cu at 2.39 Å", "O4": "2 As at 1.74 Å (143° apart) and 1 Cu at 2.66 Å"}, "shortest_distances_of_other_pairs_Å": {"Cu–Co": 3.25}, "lowest_mixture_of_other_formulas": [{"formula": "CoAs2O6", "space_group": "P-31m", "share_of_atoms": 0.409, "formation_energy_eV_per_atom": -1.44, "structure_is_from": "the Materials Project"}, {"formula": "Cu3(AsO4)2", "space_group": "P2_1/c", "share_of_atoms": 0.394, "formation_energy_eV_per_atom": -1.168, "structure_is_from": "the Materials Project"}, {"formula": "Co3(AsO4)2", "space_group": "P2_1/c", "share_of_atoms": 0.197, "formation_energy_eV_per_atom": -1.437, "structure_is_from": "the Materials Project"}], "energy_above_that_mixture_meV_per_atom": 34}, "structure": {"cell": {"a": 4.807, "b": 5.418, "c": 5.405, "alpha": 103.19, "beta": 98.29, "gamma": 100.97}, "sites": [["Cu", "1a", 0, 0, 0], ["Co", "1a", 0.0714, 0.59, 0.3518], ["As", "1a", 0.4813, 0.4736, 0.8858], ["As", "1a", 0.6785, 0.0249, 0.4668], ["O", "1a", 0.259, 0.3424, 0.0609], ["O", "1a", 0.3346, 0.6129, 0.6798], ["O", "1a", 0.3526, 0.8834, 0.2835], ["O", "1a", 0.6282, 0.2144, 0.7563], ["O", "1a", 0.7917, 0.6816, 0.0722], ["O", "1a", 0.8652, 0.2112, 0.308], ["O", "1a", 0.8962, 0.861, 0.6084]], "relaxed_in": "r²SCAN+U (U = 2.3 eV on Co)", "before_relaxation": {"source": "a calculated one from the Open Quantum Materials Database", "space_group": "P1", "cell": {"a": 4.772, "b": 5.363, "c": 5.383, "alpha": 103.31, "beta": 99.2, "gamma": 99.59}, "sites": [["Cu", "1a", 0, 0, 0], ["Co", "1a", 0.0088, 0.6113, 0.3692], ["As", "1a", 0.417, 0.5175, 0.9129], ["As", "1a", 0.6104, 0.0637, 0.4709], ["O", "1a", 0.2073, 0.3692, 0.0909], ["O", "1a", 0.2493, 0.6761, 0.7224], ["O", "1a", 0.2789, 0.902, 0.2797], ["O", "1a", 0.5323, 0.2404, 0.7583], ["O", "1a", 0.7439, 0.7153, 0.0878], ["O", "1a", 0.7878, 0.254, 0.3119], ["O", "1a", 0.8197, 0.8857, 0.6183]]}}, "notes_on_the_results": {"notes": ["DFT reaches this structure both by itself and after a learned potential has taken the relaxation's first steps. No distortion of lower symmetry was looked for, except any that an order of spins or orbitals brings, so the crystal may be unstable against one.", "The crystal's relaxation moved far from the starting structure.", "Through its 6 O, Cu shares edges with 2 Co and 1 As, and corners with 1 Co and 5 As. Through its 6 O, Co shares edges with 2 Cu, and corners with 1 Cu and 6 As. Through its 4 O, As1 shares corners with 3 Cu, 3 Co and 1 As (As–O–As 143°). Through its 4 O, As2 shares an edge with 1 Cu, and corners with 2 Cu, 3 Co and 1 As (As–O–As 143°).", "Occupations of the d shells' natural orbitals, out of 1 for each spin, with U = 2.3 eV on Co: Co, majority 1.00 × 3, 0.99, 0.98 and minority 0.99 × 2, 0.12, 0.09, 0.04.", "The electrons with a U may settle in several states, and this is the lowest that a search found in this cell.", "The crystal has moments on Cu, which has no U, and in our tests on such compounds the gap in r²SCAN+U was typically a third of HSE06's."]}, "run_times": {"relaxation_and_ground_state": ["The learned potential PET-OMat, first guess at the structure, which DFT may not use (11 atoms): 10 s on 4 vCPUs (AMD EPYC).", "r²SCAN+U single point, 8 runs: from 15 s (22 atoms, 24 k-points, spin-polarised, light settings) to 66 s (11 atoms, 96 k-points, spin-polarised) on 4 vCPUs (AMD EPYC), summing to 5.6 min.", "r²SCAN+U single point, 22 runs (spin-polarised): from 13 s (11 atoms, 150 k-points, light settings) to 2.1 min (22 atoms, 168 k-points) on 16 vCPUs (AMD EPYC), summing to 9.8 min.", "r²SCAN+U search for the lowest filling of the orbitals, 3 runs (spin-polarised, light settings): from 23 s (22 atoms, 12 k-points) to 3.6 min (11 atoms, 18 k-points) on 4 vCPUs (AMD EPYC), summing to 6.0 min.", "r²SCAN+U relaxation, 3 runs (spin-polarised): from 32 s (11 atoms, 150 k-points, 6 steps) to 36 s (22 atoms, 40 k-points, 6 steps) on 16 vCPUs (AMD EPYC), summing to 1.7 min.", "r²SCAN+U single point with band energies, 3 runs (22 atoms, 168 k-points, spin-polarised): from 47 s (bands at 15 k-points) to 1.9 min (bands at 143 k-points) on 16 vCPUs (AMD EPYC), summing to 3.8 min.", "Together these used 4.9 vCPU-hours."]}}